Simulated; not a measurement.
{"material": "amorphous SiO₂/largely crystalline HfO₂ with an oxide layer of Ge", "family": "dipole layers between amorphous silica and largely crystalline hafnia", "design": {"dopant": "Ge", "codopant": null, "share": 50}, "added_cations_1e14_per_cm2": {"Ge": 7.26}, "method": "Learned potentials made this structure. NEP89 quenched the two films, and PET-MAD relaxed them, and then, with every mass set to 25 u, melted the middle of the stack at 5000 K, held it at 3200 K for 4.5 ps, cooled it to 1400 K in 9 ps and then to 100 K, and relaxed it. r²SCAN at 500 eV (PAW, Γ point, dipole correction) then relaxed it for up to 12 steps, towards 0.12 eV/Å. Atoms tagged 0 stayed where the potentials put them, and those tagged 2 moved as one body. The undoped stacks' and crystalline oxides' values were calculated beforehand in the DFT code, with the same PAW files. A threshold shift is the vacuum step of a blank, which is the same stack with a layer of HfO₂, less this stack's.", "check_against_measurements": "This method missed its check: for six elements, differences between mean shifts were 0.32 V off, where 0.25 was allowed and predicting no change gives 0.44. That supports a large change's direction, and not its size. The other quantities are unchecked. No measured shift was compared for Ge.", "limits": "There is no silicon channel, gate metal or fixed charge, and the layer was put at the interface by hand. The potentials have no explicit long-range electrostatics. PET-MAD's energies favour large dipoles more than r²SCAN's do, so it probably exaggerates differences between layers. The slab's free faces can set its gap. The melt's height is fixed by an assumed volume for each oxide, which the added thickness mostly repeats.", "note": "This is one small glass. Its step scatters from glass to glass by 0.6 to 1.2 V, depending on the layer, so only the mean of many is a prediction. A state's shares are as the DFT code divides it among the atoms, and another division would give other shares.", "zero_of_the_shifts": "The blank only adds HfO₂ to HfO₂, which should shift nothing, yet its vacuum step lies 0.26 ± 0.05 V from that of the stack with no layer, for an unknown cause. So the zero of these shifts is unsure by about that much, and those from the blank were mostly more negative than the measured ones.", "threshold_shift_of_all_cells_V": {"mean": 0.011, "standard_error": 0.078, "cells": 122, "mean_from_the_stack_with_no_layer": 0.277}, "r2SCAN": {"vacuum_step_hafnia_less_silica_eV": -2.373, "slab_gap_eV": 4.26, "highest_filled_state_shares": {"O": 0.97, "Si": 0.03, "Hf": 0.0, "Ge": 0.0}, "lowest_empty_state_shares": {"O": 0.45, "Si": 0.0, "Hf": 0.5, "Ge": 0.05}, "threshold_shift_V": 0.78, "largest_force_left_eV_per_angstrom": 0.113, "dopants": {"Ge": {"effective_coordination_number": 4.06, "oxygen_bond_angstrom": 1.759, "share_of_its_oxygens_on_Si": 0.08, "share_of_its_oxygens_on_Hf": 0.6}}, "Si_O_Si_bridges": 45, "oxygens_on_one_Si": 6, "O_O_bonds": 0}, "structure_from_the_learned_potentials": {"cell_angstrom": [10.5, 10.5, 29.0], "elements": "O O O Si O Si O Si O O O Si Si O Si O Si O O Si O O O Si Si O O O Si Si O Si O Si O Si O Si O Si O O Si O Si O O O O Si O O O O O O O O O O Si O Si O Si O O O O O Si O O O O O Hf O Hf Hf Hf Hf O O O O Hf O O Hf O O Hf O O Hf O O Hf O O O Hf O O O O Hf O Hf Hf O O O Hf O Hf O Hf O Hf O O Hf O O O O O O O O O O Hf Hf O Hf O Hf O O Hf O O O O O O O Ge O O O O O O O Ge O Ge Ge Ge Ge O O Ge Ge", "tags": "000101100101110000010110110111000110101010011011010010101100001101010001111121112211212122222212221121112121221222111212111222212112112122122112111111111111111111111111", "positions_angstrom": [[5.747, 2.725, 7.553], [1.735, 3.892, 5.585], [0.318, 4.396, 7.731], [6.244, 3.137, 9.015], [6.294, 5.914, 7.413], [5.158, 4.264, 11.439], [1.865, 4.142, 10.05], [0.259, 4.372, 6.104], [9.318, 0.576, 5.323], [8.806, 6.288, 12.075], [5.131, 6.697, 5.318], [9.409, 9.655, 10.431], [0.619, 4.884, 9.272], [7.543, 3.976, 15.148], [8.843, 1.992, 5.983], [10.344, 5.91, 5.701], [7.461, 5.685, 8.516], [9.013, 8.357, 5.963], [1.593, 8.544, 7.687], [6.55, 9.159, 10.803], [6.5, 4.325, 5.362], [5.384, 8.751, 9.797], [9.374, 9.52, 17.002], [5.953, 2.95, 5.964], [1.352, 8.013, 9.193], [6.716, 7.941, 11.895], [3.918, 0.04, 8.55], [9.895, 4.662, 10.382], [9.926, 5.113, 11.989], [4.076, 8.914, 8.92], [9.634, 3.344, 5.493], [9.035, 6.769, 6.165], [1.346, 0.962, 8.356], [2.246, 4.481, 11.613], [3.764, 5.057, 11.722], [6.416, 5.857, 5.784], [0.109, 8.678, 9.961], [2.049, 9.017, 6.204], [6.678, 1.876, 9.897], [10.226, 0.905, 8.386], [7.275, 6.47, 9.884], [4.352, 7.884, 7.656], [3.193, 3.701, 6.313], [1.062, 6.434, 9.165], [7.288, 6.474, 11.502], [0.735, 9.336, 5.347], [2.805, 8.399, 9.823], [6.351, 5.234, 11.976], [9.304, 1.963, 7.552], [6.497, 1.605, 11.497], [8.743, 6.346, 7.738], [9.842, 10.011, 7.659], [3.283, 0.601, 13.176], [4.4, 3.028, 5.4], [7.915, 9.278, 9.915], [3.531, 5.275, 6.794], [5.159, 4.038, 9.82], [9.991, 4.323, 15.998], [7.236, 1.981, 5.648], [2.794, 10.474, 6.312], [9.833, 9.723, 6.059], [7.792, 6.409, 5.21], [9.116, 3.666, 14.778], [5.416, 2.743, 12.029], [3.943, 6.858, 6.42], [9.743, 0.686, 9.91], [7.516, 4.09, 8.832], [1.032, 5.442, 12.194], [2.828, 7.73, 5.607], [3.059, 2.506, 7.435], [2.815, 0.906, 7.665], [6.096, 0.032, 11.528], [5.453, 0.614, 19.224], [9.324, 2.031, 14.875], [2.573, 5.533, 19.693], [0.659, 4.96, 18.116], [0.476, 5.619, 23.36], [2.487, 0.399, 19.467], [9.476, 3.935, 18.21], [0.663, 1.464, 19.689], [2.227, 8.284, 22.255], [7.475, 5.62, 23.36], [7.528, 2.737, 17.792], [0.832, 7.464, 18.02], [7.477, 6.872, 21.776], [7.604, 7.962, 18.286], [9.225, 8.283, 22.258], [5.689, 2.903, 20.16], [7.474, 4.148, 21.972], [5.722, 3.032, 22.262], [0.475, 9.398, 21.972], [9.224, 4.472, 23.787], [7.477, 0.368, 23.366], [7.473, 1.621, 21.784], [7.854, 10.345, 19.205], [0.476, 0.367, 23.366], [5.73, 9.72, 23.788], [2.225, 4.47, 23.79], [1.102, 5.903, 16.358], [2.101, 2.81, 20.171], [7.478, 9.401, 21.969], [5.651, 8.188, 20.17], [7.586, 6.413, 19.591], [7.858, 1.771, 12.328], [5.72, 1.664, 23.739], [5.196, 4.484, 16.672], [2.224, 6.912, 23.728], [0.753, 6.342, 19.696], [5.725, 6.915, 23.73], [3.974, 5.62, 23.358], [6.029, 9.353, 18.546], [3.972, 4.146, 21.97], [9.223, 9.719, 23.79], [9.227, 1.662, 23.739], [0.313, 0.969, 16.124], [9.307, 7.925, 20.071], [3.886, 1.941, 19.577], [2.223, 1.66, 23.741], [9.338, 0.745, 13.115], [5.723, 4.474, 23.784], [4.096, 6.728, 19.717], [7.861, 5.225, 17.726], [1.524, 10.161, 16.855], [2.223, 3.029, 22.265], [0.475, 6.871, 21.775], [3.976, 6.872, 21.775], [2.228, 9.718, 23.785], [10.194, 10.065, 14.673], [9.228, 6.913, 23.732], [6.4, 9.885, 16.714], [2.251, 8.026, 20.167], [0.475, 1.62, 21.783], [2.544, 7.243, 15.881], [0.097, 10.031, 19.236], [9.223, 3.032, 22.264], [1.894, 9.203, 18.486], [3.972, 1.621, 21.783], [5.728, 8.284, 22.256], [5.91, 10.473, 14.123], [3.978, 0.367, 23.366], [3.98, 9.4, 21.972], [9.219, 2.577, 19.976], [7.241, 1.764, 19.59], [0.475, 4.147, 21.973], [10.249, 7.088, 15.411], [0.071, 2.117, 17.835], [5.743, 5.681, 19.498], [0.528, 1.323, 12.413], [4.04, 8.325, 17.97], [2.493, 4.493, 15.899], [9.505, 8.62, 15.453], [5.356, 7.752, 15.305], [7.964, 8.553, 14.618], [9.279, 9.626, 12.028], [9.542, 4.123, 13.259], [9.322, 5.305, 19.788], [4.487, 2.285, 15.134], [3.745, 9.959, 15.732], [1.952, 1.732, 13.287], [1.63, 1.859, 15.006], [3.876, 8.254, 16.093], [3.787, 3.429, 16.293], [9.074, 9.114, 18.732], [6.867, 4.108, 16.761], [2.41, 3.214, 12.574], [3.591, 2.537, 17.767], [6.439, 9.15, 15.15], [4.341, 0.632, 14.572]]}, "structure_after_r2SCAN": {"cell_angstrom": [10.5, 10.5, 29.0], "elements": "O O O Si O Si O Si O O O Si Si O Si O Si O O Si O O O Si Si O O O Si Si O Si O Si O Si O Si O Si O O Si O Si O O O O Si O O O O O O O O O O Si O Si O Si O O O O O Si O O O O O Hf O Hf Hf Hf Hf O O O O Hf O O Hf O O Hf O O Hf O O Hf O O O Hf O O O O Hf O Hf Hf O O O Hf O Hf O Hf O Hf O O Hf O O O O O O O O O O Hf Hf O Hf O Hf O O Hf O O O O O O O Ge O O O O O O O Ge O Ge Ge Ge Ge O O Ge Ge", "tags": "000101100101110000010110110111000110101010011011010010101100001101010001111121112211212122222212221121112121221222111212111222212112112122122112111111111111111111111111", "positions_angstrom": [[5.747, 2.725, 7.553], [1.735, 3.892, 5.585], [0.318, 4.396, 7.731], [6.246, 3.139, 9.009], [6.294, 5.914, 7.413], [5.193, 4.285, 11.432], [1.896, 4.166, 10.047], [0.259, 4.372, 6.104], [9.318, 0.576, 5.323], [8.836, 6.332, 12.045], [5.131, 6.697, 5.318], [9.439, 9.662, 10.447], [0.645, 4.894, 9.257], [7.663, 4.045, 15.122], [8.843, 1.992, 5.983], [10.344, 5.91, 5.701], [7.461, 5.685, 8.516], [9.013, 8.357, 5.963], [1.593, 8.544, 7.687], [6.57, 9.176, 10.803], [6.5, 4.325, 5.362], [5.408, 8.78, 9.788], [9.478, 9.565, 16.965], [5.953, 2.95, 5.964], [1.374, 8.021, 9.195], [6.725, 7.958, 11.898], [3.918, 0.04, 8.55], [9.924, 4.679, 10.369], [9.976, 5.179, 11.951], [4.092, 8.92, 8.915], [9.634, 3.344, 5.493], [9.035, 6.769, 6.165], [1.346, 0.962, 8.356], [2.286, 4.557, 11.595], [3.812, 5.107, 11.699], [6.416, 5.857, 5.784], [0.141, 8.686, 9.983], [2.049, 9.017, 6.204], [6.682, 1.873, 9.878], [10.226, 0.905, 8.386], [7.276, 6.482, 9.878], [4.352, 7.884, 7.656], [3.193, 3.701, 6.313], [1.078, 6.444, 9.154], [7.308, 6.496, 11.492], [0.735, 9.336, 5.347], [2.828, 8.396, 9.825], [6.393, 5.244, 11.974], [9.304, 1.963, 7.552], [6.541, 1.627, 11.48], [8.743, 6.346, 7.738], [9.842, 10.011, 7.659], [3.442, 0.719, 13.116], [4.4, 3.028, 5.4], [7.948, 9.276, 9.939], [3.531, 5.275, 6.794], [5.169, 4.043, 9.818], [10.108, 4.391, 15.968], [7.236, 1.981, 5.648], [2.794, 10.474, 6.312], [9.833, 9.723, 6.059], [7.792, 6.409, 5.21], [9.231, 3.738, 14.747], [5.463, 2.765, 12.027], [3.943, 6.858, 6.42], [9.756, 0.69, 9.915], [7.516, 4.09, 8.832], [1.074, 5.547, 12.137], [2.828, 7.73, 5.607], [3.059, 2.506, 7.435], [2.815, 0.906, 7.665], [6.138, 0.054, 11.534], [5.592, 0.7, 19.145], [9.445, 2.104, 14.83], [2.694, 5.606, 19.682], [0.789, 5.024, 18.091], [0.604, 5.676, 23.322], [2.617, 0.471, 19.381], [9.606, 4.004, 18.183], [0.792, 1.523, 19.647], [2.355, 8.34, 22.217], [7.603, 5.677, 23.322], [7.662, 2.806, 17.754], [0.935, 7.525, 17.987], [7.604, 6.929, 21.738], [7.722, 8.027, 18.263], [9.353, 8.34, 22.22], [5.822, 2.963, 20.126], [7.602, 4.205, 21.934], [5.85, 3.089, 22.224], [0.602, 9.455, 21.934], [9.352, 4.529, 23.749], [7.605, 0.424, 23.328], [7.601, 1.678, 21.746], [7.977, 10.409, 19.182], [0.603, 0.423, 23.328], [5.858, 9.777, 23.749], [2.353, 4.527, 23.751], [1.215, 5.984, 16.334], [2.231, 2.859, 20.139], [7.606, 9.458, 21.931], [5.76, 8.261, 20.134], [7.708, 6.474, 19.553], [7.927, 1.817, 12.269], [5.848, 1.721, 23.7], [5.325, 4.563, 16.651], [2.352, 6.969, 23.689], [0.872, 6.411, 19.662], [5.853, 6.972, 23.692], [4.102, 5.676, 23.32], [6.144, 9.418, 18.504], [4.1, 4.203, 21.932], [9.351, 9.775, 23.752], [9.355, 1.719, 23.7], [0.422, 1.039, 16.082], [9.436, 7.99, 20.038], [4.019, 2.009, 19.527], [2.351, 1.717, 23.702], [9.437, 0.837, 13.057], [5.851, 4.531, 23.746], [4.215, 6.801, 19.673], [7.981, 5.297, 17.705], [1.6, 10.182, 16.784], [2.351, 3.086, 22.227], [0.603, 6.928, 21.736], [4.104, 6.929, 21.736], [2.356, 9.774, 23.747], [10.246, 10.15, 14.636], [9.356, 6.97, 23.694], [6.523, 9.924, 16.673], [2.37, 8.102, 20.121], [0.603, 1.676, 21.745], [2.653, 7.326, 15.88], [0.224, 10.089, 19.202], [9.351, 3.088, 22.226], [2.027, 9.269, 18.422], [4.1, 1.677, 21.744], [5.856, 8.34, 22.218], [6.057, 10.577, 14.119], [4.105, 0.424, 23.327], [4.108, 9.456, 21.933], [9.35, 2.645, 19.946], [7.37, 1.828, 19.55], [0.603, 4.203, 21.934], [10.377, 7.165, 15.362], [0.192, 2.175, 17.802], [5.862, 5.755, 19.48], [0.657, 1.34, 12.364], [4.164, 8.418, 17.918], [2.615, 4.577, 15.882], [9.607, 8.683, 15.409], [5.432, 7.834, 15.222], [8.058, 8.542, 14.608], [9.328, 9.674, 12.048], [9.634, 4.183, 13.225], [9.445, 5.371, 19.767], [4.626, 2.377, 15.108], [3.849, 10.063, 15.683], [2.066, 1.792, 13.244], [1.761, 1.886, 14.97], [3.979, 8.356, 16.036], [3.916, 3.518, 16.254], [9.195, 9.183, 18.698], [6.994, 4.177, 16.732], [2.417, 3.345, 12.632], [3.72, 2.621, 17.726], [6.548, 9.205, 15.101], [4.474, 0.731, 14.532]]}, "run_times": ["melt and quench of 2 cells with the learned potential PET-MAD, 64 runs (168 atoms): 2,081 to 5,471 s each on 4 vCPUs (AMD EPYC, Intel Xeon).", "r²SCAN relaxation, 127 runs (168 atoms): 105 to 749 s each on 16 vCPUs (AMD EPYC, Intel Xeon).", "HSE06 single point, 4 runs (168 atoms): 431 to 1,491 s each on 16 vCPUs (AMD EPYC, Intel Xeon)."]}